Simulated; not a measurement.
{"formula": "HfTe2", "space_group": "P-3m1", "property": "surface energy and work function", "of": {"face": "(0 0 0 1)", "termination": "Te, with Hf at 1.74 Å beneath it as cut"}, "method": {"name": "r²SCAN+rVV10 on a slab", "program": "dft", "known_error": "In our r²SCAN tests, work functions were 0.2 eV too low on average and up to 0.7 (37 faces of 16 crystals), and five elements' mean surface energies within 21% of measurement; compounds' are untested."}, "notes": ["The surface stress is rough: in our test on one face of a metal, it went from 0.8 to 1.9 N/m with the mesh and the thickness.", "Layers, chains or molecules can stay where the learned potential left them, with forces under the limit, so the outer atoms' moves are unsure.", "The cut breaks no bond between nearest neighbours.", "The slab is bare and stoichiometric. A learned potential (PET-OMat) chose its cut and starting positions, from which r²SCAN+rVV10 relaxed it. A reconstruction may have been missed, and no other thickness was tried.", "The values leave out spin–orbit coupling."], "structure": {"cell": {"a": 3.977, "c": 6.757}, "sites": [["Hf", "1a", 0, 0, 0], ["Te", "2d", "1/3", "2/3", 0.258]], "relaxed_in": "r²SCAN+rVV10", "starting_structure": "a calculated one from the Materials Project", "slab": {"atoms": 6, "thickness_A": 13.5, "surface_cell": {"a": 3.98, "b": 3.98, "gamma": 120.0}}}, "values": {"surface_energy_J_per_m2": 0.17, "cleavage_energy_meV_per_A2": 20.7, "work_function_eV": 4.89, "tensile_surface_stress_averaged_over_directions_N_per_m": 0.0, "outer_atoms_move_out_from_slab_middle_A": {"Te": 0.01}}, "ground_state": {"method": "r²SCAN+rVV10", "program": "dft", "energy_above_hull_meV_per_atom": 0, "magnetic_order": "none"}, "notes_on_the_results": {"notes": ["The remaining notes are on the crystal's structure and ground state.", "Spin–orbit coupling takes the ground state's density of states at the Fermi level from 0.12 to 0.21 per eV per atom."]}, "run_times": {"this_property": ["The learned potential PET-OMat, first guess at the structure, which DFT may not use (3 atoms): 15 s on 4 vCPUs (AMD EPYC).", "The learned potential PET-OMat, screening and relaxations of candidate slabs (at most 112 atoms, 12 faces): 59 s on 16 vCPUs (AMD EPYC).", "r²SCAN+rVV10 relaxation in a fixed cell (6 atoms, 100 k-points, cell with vacuum, 3 steps): 11 s on 16 vCPUs (AMD EPYC).", "r²SCAN+rVV10 single point, 2 runs: 14 s (3 atoms, 1,960 k-points) and 18 s (6 atoms, 196 k-points, cell with vacuum) on 4 vCPUs (AMD EPYC).", "Together these used 22 vCPU-minutes."]}}